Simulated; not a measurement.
{"formula": "Na4Sc3AlTe8", "space_group": "R-3m", "property": "orbital make-up of the electronic states", "method": {"name": "r²SCAN+rVV10, with Löwdin's projections of the states", "program": "our DFT code", "known_error": "In our tests on 61 crystals, our DFT code and VASP agreed within 0.05 eV on a centre and 1 point on a share nine times in ten, but another choice of orbitals often changes a share by 10 to 60% of itself, and typically moves a centre by 0.1 eV, or by 0.3 for an early metal's d and 0.7 for a metal's p."}, "notes": ["Our DFT code projects the states on free atoms' orbitals, made orthogonal by Löwdin's method, and our own script averages over energy, so counts and shares are approximate.", "A shell's centre is the mean energy of the middle 80% of its filled states, over all its element's atoms, and its marks are the means around their 10% and 90% points. Its count includes its share of the bonds, so a formally empty shell has one too.", "Energies are from the valence-band top, and states are counted down to −17 eV. A shell may have gaps between its marks, so its centre is a mean and needn't be a level. Weight in a distant band can pull a mark far out, and the centre too.", "The shares of the highest filled and the lowest empty state are means over any states that are degenerate with them. Those within 0.3 eV can differ, since a flatter band nearby can outweigh that state.", "The d shell of Sc is wide enough to take in part of the neighbours' states, so its weight in the filled states can be too high.", "These states are calculated without spin–orbit coupling, which would split Te 5p, and could mix or swap the make-up of the band edges.", "The remaining notes are on the crystal's structure and ground state.", "With spin–orbit coupling a gap in r²SCAN+rVV10 is usually too narrow, so it needn't be nearer the real one than the gap without."], "caution": "Some of these results are doubtful; see the notes after them.", "values": {"filled_shells": {"Sc 3d": {"electrons_per_atom": 1.6, "centre_eV": null, "lower_mark_eV": null, "upper_mark_eV": -1.2}, "Al 3p": {"electrons_per_atom": 1.8, "centre_eV": null, "lower_mark_eV": null, "upper_mark_eV": -1.9}, "Te 5s": {"electrons_per_atom": 1.8, "centre_eV": -10.7, "lower_mark_eV": -11.3, "upper_mark_eV": -9.2}, "Te 5p": {"electrons_per_atom": 4.8, "centre_eV": -2.22, "lower_mark_eV": -3.8, "upper_mark_eV": -0.9}}, "shares_within_0.3_eV_of_the_valence_band_top_percent": {"Te 5p": 93, "Sc 3d": 4, "Al 3p": 1, "the rest": 2}, "shares_within_0.3_eV_of_the_conduction_band_bottom_percent": {"Sc 3d": 39, "Te 5p": 14, "Te 5s": 2, "Al 3p": 1, "the rest": 43}, "shares_of_the_highest_filled_state_percent": {"Te 5p": 97, "Al 3p": 1, "the rest": 1}, "shares_of_the_lowest_empty_state_percent": {"Sc 3d": 31, "Te 5p": 10, "Te 5s": 4, "the rest": 54}}, "structure": {"cell": {"a": 8.376, "c": 22.196}, "sites": [["Na", "3a", 0, 0, 0], ["Na", "9e", 0.5, 0, 0], ["Sc", "9d", 0.5, 0, 0.5], ["Al", "3b", 0, 0, 0.5], ["Te", "6c", 0, 0, 0.2412], ["Te", "18h", 0.1618, 0.8382, 0.5726]], "relaxed_in": "r²SCAN+rVV10", "starting_structure": "a calculated one from the Alexandria database"}, "ground_state": {"method": "r²SCAN+rVV10", "program": "our DFT code", "energy_above_hull_meV_per_atom": 31, "magnetic_order": "none"}, "notes_on_the_results": {"notes": ["Part of Sc 3d lies far down, among the s bands, which pull its lower mark down to −6.9 eV, and can pull its centre too, which comes out at −2.22 eV, so neither is given as a value.", "Part of Al 3p lies far down, among the s bands, which pull its lower mark down to −10.9 eV, and can pull its centre too, which comes out at −5.46 eV, so neither is given as a value.", "The rest of the states lies in shells that aren't named, such as most elements' outer s, or in no orbital, as between the atoms. At the conduction-band bottom it is so large that the named shells are a poor description. Most metals' empty p shells aren't projected on, so their neighbours' counts and shares take in part of that weight.", "The remaining notes are on the crystal's structure and ground state.", "In r²SCAN+rVV10, a gap as narrow as this crystal's is often half the real one, or less."]}, "run_times": {"this_property": ["Our DFT code, r²SCAN+rVV10 single point with density of states (16 atoms, 5×5×5 k-mesh, 8×8×8 k-mesh for the density of states): 52 s on 16 vCPUs (Intel Xeon)."]}}